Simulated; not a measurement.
{"formula": "CaIrAl2", "space_group": "Cmcm", "property": "optical response and colour of a metal", "method": {"name": "r²SCAN", "program": "dft", "known_error": "In our tests on 21 metals, its reflectance near 633 nm missed the measured one by 4 percentage points in the median, but by 19 to 28 in copper, TiN and AuAl₂, and in an earlier test by 38 in VN."}, "notes": ["The spectrum is that of independent particles, without local fields or spin–orbit coupling. The free electrons' damping isn't calculated, but taken as 0.1 eV. The transitions between bands are smeared by 0.1 eV, and their lifetimes, which would smooth peaks and dips, are left out.", "A reflectance is a flat surface's at normal incidence, and the colour is that of its mirror reflection in daylight. They and ε are means over polarisations. The film is free-standing and has that mean ε, and the sunlight is AM1.5G. The sphere is far smaller than the wavelength, and a value for a range is a mean over photon energy.", "The lowest plasmon is taken as the first energy at which ε₁ rises through zero with an ε₂ under 2, or under 5 if that zero is sharp. The strongest peak of energy loss can lie far higher. Over 8 eV ε₁ often grazes zero, so the plasmon can be many eV wide, and another zero could have counted. Its energy hasn't been tested against measurement."], "caution": "The crystal's structure or ground state is in some doubt; see the notes after the results.", "values": {"unscreened_plasma_energy_of_free_electrons_eV": 4.66, "least_unscreened_plasma_energy_over_polarisations_eV": 2.13, "polarisation_of_plasmon_and_onset": "along c", "lowest_plasmon_eV": 14.63, "interband_onset_eV": null, "reflectance_percent": {"450 nm": 42, "550 nm": 51, "633 nm": 63, "650 nm": 63}, "permittivity_at_633_nm": {"ε1": -9.1, "ε2": 9.9}, "interband_ε2": {"0.5 eV": 47, "0.75 eV": 34, "1 eV": 23, "1.25 eV": 21, "1.5 eV": 20, "2 eV": 8.6, "3 eV": 8.8, "5 eV": 4.8}, "plasmonic_quality_−ε1/ε2_at_633_nm": 0.92, "colour_CIELAB": {"L*": 77, "a*": 7, "b*": 11, "C*": 13}, "sunlight_absorbed_by_an_opaque_piece_percent": 41, "daylight_through_a_10_nm_film_percent": 47, "width_of_hyperbolic_range_eV": 0.0, "absorption_of_a_small_sphere_in_water_um2_per_um3": {"400 to 700 nm": 26, "700 to 1350 nm": 6.2}, "mean_interband_ε2_from_800_to_2500_nm": 28}, "structure": {"cell": {"a": 4.18, "b": 10.705, "c": 7.202}, "sites": [["Ca", "4c", 0, 0.0554, 0.25], ["Ir", "4c", 0, 0.7837, 0.25], ["Al", "8f", 0, 0.3253, 0.06]], "relaxed_in": "r²SCAN", "starting_structure": "a calculated one from the Alexandria database"}, "ground_state": {"method": "r²SCAN", "program": "dft", "energy_above_hull_meV_per_atom": 22, "magnetic_order": "none"}, "notes_on_the_results": {"notes": ["The free electrons' plasma energy is 4.66 eV (5.4 along a, 2.1 along b and 5.6 along c). The plasmon is given for light polarised along c, where the crystal conducts best. That polarisation's ε₁ first rises through zero at 2.96 eV, but with an ε₂ of 7.7 that is too damped to count as a plasmon. The lowest zero that is sharp, or has little loss, is the plasmon at 14.63 eV.", "Up to 8 eV, the mean ε₂ of the transitions between bands has local peaks of 8.8 at 3.0 eV and 6.1 at 6.9 eV. For light polarised along c, the ε₂ of the transitions between bands is already over 1 at 0.3 eV, the lowest energy that is looked at, so no onset is given. A clear window, in which it stays under 1 just above the plasmon, is looked for only where the plasmon lies under 5 eV.", "At 633 nm, by axis, ε is −18 + 9.5i along a, 0.39 + 9.4i along b and −10 + 11i along c. Depending on the polarisation, it reflects 81% along a, 40% along b and 67% along c, a contrast of 41 points.", "Between 0.5 and 5 eV, a small sphere of it in water absorbs with its most prominent peak at 4.58 eV, where its cross-section for each volume is 77 μm² per μm³ and ε is −2.7 + 5.2i for the polarisation that absorbs most. The sphere's plasmon needs ε₁ near −3.5 and a small ε₂.", "From 4.47 eV to 7.10 eV, ε₁ is negative for one polarisation and positive for another, and that is the widest of several such stretches. But to count as hyperbolic it has to be larger in size than ε₂ in both, and no such range is 0.05 eV wide. Within that stretch it comes nearest at 5.24 eV, where ε is 2.1 + 5.7i along a, 1.9 + 5.4i along b and −1.5 + 5.0i along c.", "The remaining notes are on the crystal's structure and ground state.", "The crystal lies 22 meV per atom above another structure of this formula, one built by analogy with a form of CaIrGa₂, in space group Pnma."]}, "run_times": {"this_property": ["r²SCAN single point with independent-particle optics (8 atoms, 384 k-points, 67 empty bands): 12 min on 4 vCPUs (AMD EPYC)."]}}